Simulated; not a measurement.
{"formula": "LiGaAs2O7", "space_group": "C2", "property": "infrared spectrum", "method": {"name": "r²SCAN, from the harmonic vibrations at Γ and the Born charges", "program": "dft", "known_error": "In our tests of r²SCAN on 200 measured infrared and Raman lines of 41 crystals, half of the frequencies were within 1.6% and nine in ten within 7%, soft ones worst, but no intensity was compared with a measurement."}, "notes": ["By symmetry, the optical modes are 14A + 16B, seen in both Raman and infrared spectra.", "Only a few kinds of bond are examined in naming a mode's motion, so it may also stretch others.", "The lines are at their harmonic, transverse frequencies. Stability away from Γ wasn't calculated. Intensities are areas, averaged over directions and for a mole of the formula as it's written. A relative one has the largest as 100. Brackets give the direction of the field that is absorbed. Only the main shares of the kinetic energy are given.", "The remaining notes are on the crystal's structure and ground state.", "The gap in r²SCAN is typically 20 to 30% too narrow, by our tests."], "caution": "Some of these results are doubtful; see the notes after them.", "structure": {"cell": {"a": 6.654, "b": 8.191, "c": 4.703, "beta": 104.17}, "sites": [["Li", "2a", 0, 0, 0], ["Ga", "2a", 0, 0.3752, 0], ["As", "4c", 0.2151, 0.7152, 0.4065], ["O", "2b", 0, 0.8014, 0.5], ["O", "4c", 0.1067, 0.1946, 0.2736], ["O", "4c", 0.1631, 0.5308, 0.2633], ["O", "4c", 0.25, 0.3578, 0.8336]], "relaxed_in": "r²SCAN", "starting_structure": "a calculated one from the Materials Project"}, "values": {"infrared_active_lines": 30, "strongest_line_cm-1": 830, "its_intensity_km_per_mol": 1225, "total_intensity_km_per_mol": 7106, "highest_polar_longitudinal_frequency_cm-1": 1013, "lines": [{"frequency_cm-1": 36, "symmetry": "B (⊥ b)", "relative_intensity": 10, "raman_active": true, "kinetic_energy": "O 51%, Li 42%"}, {"frequency_cm-1": 107, "symmetry": "A (∥ b)", "relative_intensity": 0, "raman_active": true, "kinetic_energy": "O 84%", "motion": "bends As₂O₇ groups"}, {"frequency_cm-1": 146, "symmetry": "B (⊥ b)", "relative_intensity": 2, "raman_active": true, "kinetic_energy": "As 42%, O 37%", "motion": "turns As₂O₇ groups"}, {"frequency_cm-1": 183, "symmetry": "B (⊥ b)", "relative_intensity": 12, "raman_active": true, "kinetic_energy": "O 74%, Ga 20%"}, {"frequency_cm-1": 197, "symmetry": "A (∥ b)", "relative_intensity": 11, "raman_active": true, "kinetic_energy": "O 64%, Ga 26%", "motion": "bends As₂O₇ groups"}, {"frequency_cm-1": 204, "symmetry": "B (⊥ b)", "relative_intensity": 8, "raman_active": true, "kinetic_energy": "Ga 59%, Li 21%, O 15%"}, {"frequency_cm-1": 205, "symmetry": "A (∥ b)", "relative_intensity": 1, "raman_active": true, "kinetic_energy": "As 51%, O 37%", "motion": "turns As₂O₇ groups"}, {"frequency_cm-1": 219, "symmetry": "B (⊥ b)", "relative_intensity": 33, "raman_active": true, "kinetic_energy": "O 56%, As 18%"}, {"frequency_cm-1": 262, "symmetry": "B (⊥ b)", "relative_intensity": 15, "raman_active": true, "kinetic_energy": "O 59%, As 25%", "motion": "bends As₂O₇ groups"}, {"frequency_cm-1": 281, "symmetry": "B (⊥ b)", "relative_intensity": 35, "raman_active": true, "kinetic_energy": "O 65%, Li 27%", "motion": "bends As₂O₇ groups"}, {"frequency_cm-1": 298, "symmetry": "A (∥ b)", "relative_intensity": 6, "raman_active": true, "kinetic_energy": "O 48%, As 35%", "motion": "bends As₂O₇ groups"}, {"frequency_cm-1": 305, "symmetry": "B (⊥ b)", "relative_intensity": 24, "raman_active": true, "kinetic_energy": "O 81%", "motion": "bends As₂O₇ groups"}, {"frequency_cm-1": 337, "symmetry": "A (∥ b)", "relative_intensity": 1, "raman_active": true, "kinetic_energy": "O 58%, As 28%", "motion": "bends As₂O₇ groups"}, {"frequency_cm-1": 354, "symmetry": "A (∥ b)", "relative_intensity": 0, "raman_active": true, "kinetic_energy": "O 75%", "motion": "bends As₂O₇ groups"}, {"frequency_cm-1": 372, "symmetry": "A (∥ b)", "relative_intensity": 0, "raman_active": true, "kinetic_energy": "O 57%, As 33%", "motion": "bends As₂O₇ groups"}, {"frequency_cm-1": 374, "symmetry": "B (⊥ b)", "relative_intensity": 8, "raman_active": true, "kinetic_energy": "O 32%, As 32%, Ga 31%"}, {"frequency_cm-1": 380, "symmetry": "B (⊥ b)", "relative_intensity": 10, "raman_active": true, "kinetic_energy": "Li 54%, O 34%"}, {"frequency_cm-1": 408, "symmetry": "A (∥ b)", "relative_intensity": 30, "raman_active": true, "kinetic_energy": "Li 67%, O 25%"}, {"frequency_cm-1": 442, "symmetry": "A (∥ b)", "relative_intensity": 0, "raman_active": true, "kinetic_energy": "O 93%", "motion": "bends As₂O₇ groups"}, {"frequency_cm-1": 442, "symmetry": "B (⊥ b)", "relative_intensity": 12, "raman_active": true, "kinetic_energy": "O 92%", "motion": "bends As₂O₇ groups"}, {"frequency_cm-1": 493, "symmetry": "A (∥ b)", "relative_intensity": 21, "raman_active": true, "kinetic_energy": "O 92%", "motion": "bends As₂O₇ groups"}, {"frequency_cm-1": 495, "symmetry": "B (⊥ b)", "relative_intensity": 29, "raman_active": true, "kinetic_energy": "O 85%", "motion": "bends As₂O₇ groups"}, {"frequency_cm-1": 550, "symmetry": "A (∥ b)", "relative_intensity": 11, "raman_active": true, "kinetic_energy": "O 72%, As 27%", "motion": "stretches As–O symmetrically"}, {"frequency_cm-1": 783, "symmetry": "B (⊥ b)", "relative_intensity": 72, "raman_active": true, "kinetic_energy": "O 92%", "motion": "stretches As–O"}, {"frequency_cm-1": 820, "symmetry": "A (∥ b)", "relative_intensity": 47, "raman_active": true, "kinetic_energy": "O 83%, As 17%", "motion": "stretches As–O antisymmetrically"}, {"frequency_cm-1": 830, "symmetry": "B (⊥ b)", "relative_intensity": 100, "raman_active": true, "kinetic_energy": "O 79%, As 21%", "motion": "stretches As–O antisymmetrically"}, {"frequency_cm-1": 865, "symmetry": "A (∥ b)", "relative_intensity": 6, "raman_active": true, "kinetic_energy": "O 86%", "motion": "stretches As–O"}, {"frequency_cm-1": 879, "symmetry": "B (⊥ b)", "relative_intensity": 5, "raman_active": true, "kinetic_energy": "O 91%", "motion": "stretches As–O antisymmetrically"}, {"frequency_cm-1": 931, "symmetry": "B (⊥ b)", "relative_intensity": 21, "raman_active": true, "kinetic_energy": "O 91%", "motion": "stretches As–O"}, {"frequency_cm-1": 951, "symmetry": "A (∥ b)", "relative_intensity": 48, "raman_active": true, "kinetic_energy": "O 93%", "motion": "stretches As–O"}]}, "ground_state": {"method": "r²SCAN", "program": "dft", "energy_above_hull_meV_per_atom": 0, "magnetic_order": "none"}, "notes_on_the_results": {"notes": ["The Born charges, as means over directions and each element's atoms, are 1.20 for Li, 3.66 for Ga, 3.80 for As and −1.78 for O. A line's dipole needn't follow from the mean Born charges, since their principal values run from −3.46 to −1.01 for O.", "The polar mode at 36 cm⁻¹ is so soft that a small error in the forces would move it far.", "The lowest vibration at Γ, at 36 cm⁻¹, is too near zero to tell whether the crystal would distort.", "The stiffness against its softest strain is too small, or too uncertain, to tell whether the structure is mechanically stable."]}, "run_times": {"this_property": ["r²SCAN DFPT Γ-point phonons, permittivity and Born charges with their ground state (11 atoms, 80 k-points, further k-points of its own for the field's response): 22 s on 16 vCPUs (AMD EPYC)."]}}